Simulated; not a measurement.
{"formula": "AmAsO4", "space_group": "I4_1/a", "property": "relaxed structure and formation energy", "method": {"name": "r²SCAN", "program": "dft", "known_error": "On compounds of Pa to Cm in our tests, with or without rVV10, it missed over 50 measured formation enthalpies by 0.07 to 0.08 eV per atom and 147 volumes by 2.2% on average."}, "notes": ["DFT took every step of the relaxation. No distortion of lower symmetry was looked for, except any that an order of spins or orbitals brings, so the crystal may be unstable against one.", "The values with spin–orbit coupling rest on a further run, with no atom moved and the spins started along c. All the others leave it out. With Pa to Cm we haven't tested the coupling's effect on the formation energy against measurement, and it can differ much between functionals and between programs.", "The hull is built from a list of measured and predicted phases of these elements, in the same method. Most of those were relaxed by a learned potential and then loosely by DFT, which in a few left the potential's cell as it was.", "In our tests the cohesive energies of Th to Cm missed by up to 1 eV per atom.", "The density takes Am's mass number as 243.", "Nearly all the compounds of Am from which the hull is built are copies of like elements' compounds, so a missing competing phase is likelier than usual.", "A partly filled 5f shell has several states in r²SCAN, and a calculation can end in one that is up to 0.1 eV per atom above the lowest, with another gap and another ranking of the magnetic orders. In our tests against measurement, r²SCAN bound trivalent americium too weakly, by about 0.8 eV for each Am atom, and tetravalent by 0.4. So it can make americium divalent where it really isn't.", "The moments on americium are the spins alone, without the orbital moment. In trivalent americium, the usual kind, the orbital moment cancels the spin, so americium may really have no moment.", "Americium has no stable isotope, so this crystal is radioactive.", "Its two gaps alone don't show whether spin–orbit coupling has inverted the bands.", "With spin–orbit coupling a gap in r²SCAN is usually too narrow, unless the bands are inverted, so it needn't be nearer the real one than the gap without.", "r²SCAN can choose the wrong magnetic order, or give one to a crystal that really has none."], "structure": {"origin_choice": 2, "cell": {"a": 5.124, "c": 11.502}, "sites": [["Am", "4a", 0, 0.25, 0.125], ["As", "4b", 0, 0.25, 0.625], ["O", "16f", 0.1376, 0.0059, 0.704]], "relaxed_in": "r²SCAN", "before_relaxation": {"source": "a guess, made by putting other elements into another crystal's structure, with its cell estimated from like compounds, by learned potentials and a fit to DFT's volumes", "space_group": "I4_1/a", "origin_choice": 2, "cell": {"a": 5.116, "c": 11.6}, "sites": [["Am", "4a", 0, 0.25, 0.125], ["As", "4b", 0, 0.25, 0.625], ["O", "16f", 0.139, 0.0023, 0.7026]]}}, "values": {"formation_energy_eV_per_atom": -2.325, "energy_above_hull_meV_per_atom": 0, "cohesive_energy_eV_per_atom": 5.08, "band_gap_eV": 0.76, "gap_is_direct": false, "least_direct_gap_eV": 0.79, "density_g_per_cm3": 8.4, "volume_Å3_per_atom": 12.58, "magnetic_order": "antiferromagnetic", "kind_of_order_is_decided_in_this_method": true, "net_moment_μB_per_formula_unit": 0.0, "formation_energy_with_spin_orbit_eV_per_atom": -2.344, "band_gap_with_spin_orbit_eV": 0.37, "dimensions_of_bonding": 3, "is_polar": false, "nearest_neighbours_Å": {"As–O": 1.7, "Am–O": 2.45}, "neighbours": {"Am": "8 O (4 at 2.45 and 4 at 2.47 Å) [AmO₈ triangular dodecahedron]", "As": "4 O at 1.70 Å [AsO₄ tetrahedron, angles 107 to 115°]", "O": "1 As at 1.70 Å and 2 Am at 2.45 and 2.47 Å"}, "shortest_distances_of_other_pairs_Å": {"Am–Am": 3.85}, "lowest_mixture_of_other_formulas": [{"formula": "AmAs3O9", "space_group": "C222_1", "share_of_atoms": 0.5, "formation_energy_eV_per_atom": -1.681, "structure_is_by_analogy": true}, {"formula": "AmO2", "space_group": "Fm-3m", "share_of_atoms": 0.308, "formation_energy_eV_per_atom": -3.092}, {"formula": "Am2As4O9", "space_group": "P-1", "share_of_atoms": 0.192, "formation_energy_eV_per_atom": -2.006, "structure_is_by_analogy": true}], "energy_above_that_mixture_meV_per_atom": -147}, "notes_on_the_results": {"notes": ["Through its 8 O, Am shares edges with 4 Am, and corners with 8 As. Through its 4 O, As shares corners with 8 Am.", "The formation energy is relative to distorted double hcp Am (antiferromagnetic in r²SCAN, unlike the real metal), black As (not its usual form) and O₂ molecules.", "Another structure of this formula, one built by analogy with a form of NdAsO₄, in space group P2_1/c, lies 17 meV per atom above the crystal.", "The relaxed crystal is itself among the listed phases, one built by analogy with a form of NdAsO₄.", "The band gap is indirect, from the zone-boundary point k = (0.5, 0.5, 0) to Γ. The least direct gap lies at Γ. r²SCAN puts the filled 5f levels of americium too high and the empty ones too low, so the real gap may be much wider than r²SCAN's, as it was by 1.5 to 2 eV in our tests of three dioxides. Here k is in the reciprocal axes of the conventional cell."]}, "run_times": {"relaxation_and_ground_state": ["r²SCAN single point, 11 runs (12 atoms, spin-polarised): from 23 s (75 k-points) to 3.6 min (256 k-points) on 4 vCPUs (Intel Xeon), summing to 15 min.", "r²SCAN single point, 9 runs (spin-polarised): from 22 s (12 atoms, 432 k-points, light settings) to 3.0 min (48 atoms, 108 k-points, light settings) on 16 vCPUs, summing to 10 min.", "r²SCAN relaxation, 4 runs (12 atoms, spin-polarised): from 43 s (256 k-points, 5 steps) to 2.1 min (128 k-points, 10 steps) on 16 vCPUs, summing to 5.4 min.", "r²SCAN single point with band energies, 2 runs (12 atoms, 256 k-points, spin-polarised): 34 s (bands at 143 k-points) and 42 s (bands at 8 k-points) on 16 vCPUs.", "r²SCAN single point with band energies (12 atoms, 75 k-points, bands at 10 k-points, spin-polarised): 41 s on 4 vCPUs (Intel Xeon).", "r²SCAN+SOC single point with band energies, 2 runs (12 atoms, 75 k-points): 2.2 min (bands at 10 k-points) and 3.1 min (with a search for the band edges over many further k-points) on 16 vCPUs.", "Together these used 7.0 vCPU-hours."]}}